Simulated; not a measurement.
{"formula": "Ba4BiO6", "space_group": "R-3c", "property": "a calculation that gave no result", "of": {"calculation": "the phonons' Boltzmann equation", "settings": {"functional": "r2SCAN", "temperature": 300, "grain": 100}}, "method": {"name": "the phonons' Boltzmann equation, for the crystal as relaxed in r²SCAN", "program": "dft"}, "notes": ["The remaining notes are on the crystal's structure and ground state.", "Without a U, r²SCAN can turn an insulating oxide or halide with moments into a metal.", "r²SCAN can give a metal moments that are too large, or that the real one lacks, and can choose the wrong order."], "caution": "The crystal's structure or ground state is in some doubt; see the notes after the results.", "structure": {"cell": {"a": 10.596, "c": 12.969}, "sites": [["Ba", "6a", 0, 0, 0.25], ["Ba", "18e", 0.3596, 0, 0.25], ["Bi", "6b", 0, 0, 0], ["O", "36f", 0.0271, 0.1874, 0.3974]], "relaxed_in": "r²SCAN", "starting_structure": "a calculated one from the Alexandria database"}, "ground_state": {"method": "r²SCAN", "program": "dft", "energy_above_hull_meV_per_atom": 36, "magnetic_order": "ferromagnetic", "kind_of_order_is_decided_in_this_method": false}, "notes_on_the_results": {"notes": ["The conductivity isn't settled, since in 10 of the 32 pairs of displaced supercells the electrons settled with other magnetic moments than the crystal's at rest. The supercells have other k-points and another smearing than the ground state, which can change a metal's moments too.", "The remaining notes are on the crystal's structure and ground state.", "The magnetic order is undecided, since no order with opposed spins was tried.", "The ground state's Fermi level lies about 0.7 eV above a gap of about 0.8 eV, with 2 electrons between them for every 22 atoms, and about 0.6 eV below a gap of about 1.3 eV, with 2 holes between them for every 22 atoms.", "By the formula's charges, its Bi has a partly filled s shell, so in the real crystal those ions may split into two valences, and have no moments. In our tests the lowest forms of BaBiO₃, SrBiO₃ and BiO₂ had two Bi sites and no moments."]}, "run_times": {"this_calculation": ["Drawing of randomly displaced supercells: 2 s on 4 vCPUs (AMD EPYC).", "r²SCAN single point, 68 runs (spin-polarised): from 60 s (88 atoms, 12 k-points) to 6.4 min (110 atoms, 12 k-points) on 16 vCPUs, summing to 2.9 h.", "Together these used 47 vCPU-hours."]}}